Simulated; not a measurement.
{"step": "SiHCl3* → SiHCl2* + Cl*", "covered_by": "Cl*, 8 in the cell, or 6.9 a nm²", "face": "NiSi(111)", "about": "Part of a network of reactions for the thermal atomic layer deposition of NiSi on itself. The slab was cut from the crystal at rev-vdW-DF2's lattice (a = 5.156, b = 3.364, c = 5.600 Å), and is 8.2 Å thick, with its lowest 57% of atoms held and Ni and Si outermost. In rev-vdW-DF2 it had the lowest surface energy, by only 1 to 3%, of 39 endings of 9 low-index faces that aren't polar, each in its smallest cell, at chemical potentials midway between those of the film's equilibria with its two neighbouring solids. In rev-vdW-DF2's tests of this slab with Cl, CO and an adatom, a finer k-mesh than the energies' moved an energy of adsorption by up to 0.01 eV (0.8%), a wider cell (where the site was the same) by 0.009 eV (0.7%), and more held layers by 0.03 eV (2.3%), where the percentages are of those energies' mean size.", "method": "Plane-wave PAW DFT in our DFT code. rev-vdW-DF2 made the structures and vibrations, from starts that learned potentials proposed, and r²SCAN+rVV10, optB88-vdW and RPBE are single points on those structures. optB88-vdW is close kin to rev-vdW-DF2, so their agreement shows little. RPBE has no dispersion, so it binds large fragments too weakly, to the slab and to each other. A star marks what is adsorbed. Energies are electronic, with no zero-point energy unless they say so. PET-MAD ran with D3 dispersion. The slab is Ni42Si48, with its lowest 51 atoms held, in a cell of 1.16 nm² by 27.5 Å, with a dipole correction. Its k-mesh is 2×2 shifted for structures and 3×3 shifted for energies, which are extrapolated from a Gaussian smearing of 0.2 eV. Each energy had a search for lower electronic states. rev-vdW-DF2's also tested for a magnet, and the other methods have spin only where it found one. In a bond or a structure the slab's atoms are marked (s) and the layer's (l), and z is from the slab's highest atom under the layer alone. Atoms count as bonded within 1.22 times the sum of their covalent radii plus 0.1 Å, and hollows of different stacking aren't told apart. Wavenumbers are with the slab held still, so by the reduced mass the stretch of a bond to one of its atoms is too low, by up to about half where that atom is much the lighter. The layer is held still too, so the stretch of a heavy atom's bond to one of its light atoms can be several times too low. The layer's copies are spectators, and whatever the equation names is added to them. Every structure has that same count, which stay whole on the slab but are arranged anew, and its energy is taken against the layer alone, as its own search arranged it, which needn't be the lowest way. What is added can squeeze the spectators into the rest of a small cell, which can cost more than on a wide face at this coverage. Only a metal atom that is added, bare or in a complex, may bond to spectators, and not if one of its ligands is their like. Any other bond to one counts as another species, and so as another step. Whether such a layer would form, or last at a process's temperature, isn't tested here. Each reactant and product is at its lowest found, in a cell of its own with the whole layer. But SiHCl3* was sought by landing the free molecule, so a lower form may lie behind a barrier. A path may pass through such a form, and the values still count from the given one.", "the_layer_alone_in_rev-vdW-DF2": {"copies_by_their_bonds": {"Cl to 1 Si": 6, "Cl to 1 Ni and 1 Si": 2}}, "search": "The learned potential PET-MAD began 18 scans and 40 guesses with the bonds half made, tried tops in 112 further arrangements of the spectators, and refined the lowest. A further search put DFT's top on the clean face among the spectators. DFT tried only the lowest few paths, and a lower one may exist. Moves between sites, of the spectators too, are taken to be faster than the step.", "known_errors": ["Against 15 barriers of small molecules on Ru, Rh, Ir and NiAl, derived from measurements (three are those of functionals that match molecular beams, one of them RPBE), the mean absolute error was 0.41 eV (46% of the mean size) in rev-vdW-DF2, 0.50 (55%) in r²SCAN+rVV10, 0.35 (39%) in optB88-vdW and 0.16 (18%) in RPBE. On average rev-vdW-DF2 put the 7 from the gas 0.56 eV (77%) too low, the 5 splittings on the surface 0.29 eV (31%) too low and the 3 recombinations 0.28 eV (22%) too high. In rev-vdW-DF2, 29 differences between them of over 0.2 eV (0.87 on average) were 58% off, and 86% had the right sign. So rev-vdW-DF2 missed our pass mark (0.2 eV and 25%, with differences under 50% off and 85% right in sign). RPBE met it. Trends between faces are barely tested. No measured case had a halogen, a precursor or a large ligand, or was on Mo or a silicide.", "That check is of clean faces. Among spectators only two values were checked, water's binding among O on Ru and CO's barrier to burning among O on Rh (with 0.44 of a layer, against the measured 0.5), and the mean absolute error was 0.18 eV (20% of the mean size) in rev-vdW-DF2, 0.33 (37%) in r²SCAN+rVV10, 0.18 (21%) in optB88-vdW and 0.27 (30%) in RPBE. These are too few for a pass.", "A lower arrangement may exist. A fragment that is no step's reactant has seldom had such a start.", "Of 161 random states and tops on covered faces, a search twice as long from another seed found one lower by over 0.1 eV for 29 (18%), by 1.12 eV at most, and only a higher one for 25. It found one for 1 of the 2 that had none.", "In 14 random cases with no spin in the narrower cells, VASP's r²SCAN+rVV10 gave the saddles' heights over their two ends within 0.008 eV of this program's on average (1.0% of their mean size), and 0.04 eV at worst."], "outcome": "The top is a saddle that was converged on DFT's forces, with a negative curvature along its mode. DFT relaxations from its two sides gave the structures before and after it. Those could stop at 0.05 eV/Å, so either may be a shelf and no true minimum.", "top_above_the_reactants_eV": {"covered": {"rev-vdW-DF2": 1.97, "r²SCAN+rVV10": 2.09, "optB88-vdW": 2.04, "RPBE": 2.84, "range": "0.87 eV, 39% of their mean size (0.12 eV without RPBE)"}}, "top_above_the_free_molecule_eV": {"covered": {"rev-vdW-DF2": 1.59, "r²SCAN+rVV10": 1.7, "optB88-vdW": 1.53, "RPBE": 3.06, "range": "1.53 eV, 78% of their mean size (0.17 eV without RPBE)", "signs": "agree"}}, "top_above_the_products_eV": {"covered": {"rev-vdW-DF2": 1.69, "r²SCAN+rVV10": 1.94, "optB88-vdW": 1.63, "RPBE": 1.5, "range": "0.44 eV, 26% of their mean size (0.31 eV without RPBE)"}}, "reaction_energy_eV": {"covered": {"rev-vdW-DF2": 0.28, "r²SCAN+rVV10": 0.16, "optB88-vdW": 0.41, "RPBE": 1.34, "range": "1.18 eV, 216% of their mean size (0.25 eV without RPBE)", "signs": "agree"}, "clean": {"rev-vdW-DF2": -1.39, "r²SCAN+rVV10": -1.56, "optB88-vdW": -1.38, "RPBE": -1.21}}, "rates": {"about": "By transition-state theory, at kT/h over the highest in free energy of the top and the two sides, with no tunnelling, diffusion or count of equivalent paths. Where two fragments meet, a constant is per site, and is to be multiplied by both coverages. The adsorbate's atoms vibrate harmonically on a rigid slab, with imaginary modes and those under 50 cm⁻¹ raised to that, which understates the entropy of what is loosely bound. They leave out the layer's own vibrations and the entropy of its arrangements.", "°C": [200, 300, 400], "forward": {"rev-vdW-DF2_zero_point_change_to_the_top_eV": -0.02, "rev-vdW-DF2_prefactor_over_the_top_at_300_°C_per_s": "2.7e+11", "log10_rate_constant_per_s": {"rev-vdW-DF2": [-9.3, -5.7, -3.1], "r²SCAN+rVV10": [-10.7, -6.8, -4.1], "optB88-vdW": [-10.1, -6.3, -3.7], "RPBE": [-18.6, -13.4, -9.7], "range": [9.3, 7.7, 6.6], "range_without_RPBE": [1.4, 1.1, 1.0]}}, "backward": {"rev-vdW-DF2_zero_point_change_to_the_top_eV": 0.0, "rev-vdW-DF2_prefactor_over_the_top_at_300_°C_per_s": "8.4e+12", "log10_rate_constant_per_s": {"rev-vdW-DF2": [-5.1, -1.9, 0.3], "r²SCAN+rVV10": [-7.8, -4.1, -1.6], "optB88-vdW": [-4.5, -1.4, 0.7], "RPBE": [-3.1, -0.3, 1.7], "range": [4.7, 3.8, 3.3], "range_without_RPBE": [3.3, 2.7, 2.3]}}, "from_the_gas": {"about": "Of an ideal gas that is trapped at every collision, and then either leaves or takes this step, on 15 sites a nm². It assumes a free way to where the path begins, which may be a ready hole in the layer, so the real chance may be orders of magnitude lower.", "collisions_per_site_and_s_at_10_Pa": [6900.0, 6300.0, 5800.0], "log10_chance_per_collision_if_the_way_in_is_free": {"rev-vdW-DF2": [-21.8, -18.7, -16.4], "r²SCAN+rVV10": [-22.9, -19.6, -17.2], "optB88-vdW": [-21.1, -18.1, -16.0], "RPBE": [-37.5, -31.6, -27.4], "range": [16.4, 13.5, 11.4], "range_without_RPBE": [1.8, 1.5, 1.2]}}}, "in_rev-vdW-DF2": {"apart": {"SiHCl3*": "it lies clear of the slab", "Cl*": "Cl to 1 Si", "SiHCl2*": "Si to 1 Ni and 1 Si; H to 1 Si"}, "along_the_path": {"before": {"eV_against_the_top_on_the_structures_mesh": -1.74, "parting_Si2–Cl4_Å": 2.05, "bonded": "it lies clear of the slab"}, "top": {"eV_against_the_top_on_the_structures_mesh": 0.0, "parting_Si2–Cl4_Å": 2.48, "bonded": "Si to 1 Si; Cl to 1 Si"}, "after": {"eV_against_the_top_on_the_structures_mesh": -0.28, "parting_Si2–Cl4_Å": 3.25, "bonded": "Si to 1 Si; Cl to 1 Si"}}, "at_the_top": {"bonds_to_the_slab_Å": {"Si2–Si(s)": [2.67], "Cl4–Si(s)": [2.31]}, "own_bonds_Å": {"Cl1–Si2": 2.09, "Si2–H3": 1.48, "Si2–Cl4": 2.48, "Si2–Cl5": 2.06}, "bader_charge_e": -0.39, "bader_charges_e": {"Cl1": -0.7, "Si2": 2.25, "H3": -0.58, "Cl4": -0.64, "Cl5": -0.71}, "work_function_eV": {"the_layer_alone": 5.57, "with_it": 5.8}, "wavenumbers_cm-1": "111i 52 57 84 117 120 172 190 206 264 444 527 641 775 2197", "to_the_nearest_spectators_Å": ["H3–Cl(l) 2.30", "Cl4–Cl(l) 3.09", "Cl5–Cl(l) 3.13"], "structure_Å": "Cl1 0.00 0.00 4.14; Si2 1.22 -0.77 2.63; H3 2.12 0.40 2.46; Cl4 -0.82 -2.00 1.97; Cl5 2.37 -2.18 3.59; Si(s) 1.60 -1.08 0.00; Si(s) -1.21 -1.89 -0.30; Cl(l) 3.41 2.25 2.03; Cl(l) -2.22 -4.73 1.62; Cl(l) 1.31 -4.63 1.96"}}, "notes": ["The two faces' tops are bound in unlike ways, so their difference includes a change of path.", "In RPBE the reactant lies above the free molecule at this structure, so barriers and rates from that state mean little there."], "run_times": ["a search for a fragment's layers with the learned potential PET-MAD (106 atoms): 2,197 s on 16 vCPUs (AMD EPYC).", "anneals by molecular dynamics, and relaxations with a learned potential, and not DFT (98 atoms): 112 s on one shared H100.", "relaxations with a learned potential, and not DFT (98 atoms): 1 s on one shared H100.", "rev-vdW-DF2 relaxation of a slab in our DFT code, 5 runs (98 atoms): 70 to 99 s each on 16 vCPUs (AMD EPYC).", "rev-vdW-DF2 single point on a slab in our DFT code, with a search for lower electronic states, 4 runs (98 to 103 atoms): 77 to 470 s each on 16 vCPUs (AMD EPYC, Intel Xeon).", "a search for a fragment's poses with the learned potential PET-MAD (95 atoms): 574 s on 16 vCPUs (AMD EPYC).", "a search for a step's saddles with the learned potential PET-MAD, 3 runs (95 to 103 atoms): 608 to 3,566 s each on 16 vCPUs (AMD EPYC, Intel Xeon).", "a search for a fragment's poses among spectators with the learned potential PET-MAD (103 atoms): 358 s on 16 vCPUs (AMD EPYC).", "rev-vdW-DF2 search for a saddle and its ends in our DFT code, with the learned potential PET-MAD choosing the steps (103 atoms): 1,392 s on 16 vCPUs (Intel Xeon).", "r²SCAN+rVV10 single point on a slab in our DFT code, with a search for lower electronic states, 2 runs (98 to 103 atoms): 129 to 209 s each on 16 vCPUs (AMD EPYC).", "optB88-vdW single point on a slab in our DFT code, with a search for lower electronic states, 2 runs (98 to 103 atoms): 44 to 130 s each on 16 vCPUs (AMD EPYC, Intel Xeon).", "RPBE single point on a slab in our DFT code, with a search for lower electronic states, 2 runs (98 to 103 atoms): 36 to 84 s each on 16 vCPUs (AMD EPYC, Intel Xeon).", "rev-vdW-DF2 force constants of an adsorbate by finite differences in our DFT code (103 atoms): 1,017 s on 16 vCPUs (Intel Xeon)."]}